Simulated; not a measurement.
{"formula": "Ba3P2S8", "space_group": "R-3m", "property": "effective masses", "method": {"name": "r²SCAN+rVV10 without spin–orbit coupling or phonons, as the bare bands' conductivity masses, averaged over each edge's carriers at 300 K", "program": "The DFT code and BoltzTraP2 26.3.1", "known_error": "In our tests against HSE06 with spin–orbit coupling, r²SCAN's mean masses were 8% off for the electrons of 12 semiconductors and 13% off for the holes of nine, which were mostly too light."}, "notes": ["A carrier's mass is the harmonic mean over directions.", "The distance to the next band is the least at one k-point, among the states within 0.1 eV of the edge.", "Spin–orbit coupling splits a degenerate valence top, and can make the holes' density-of-states mass lighter.", "Coordinates of k are in the reciprocal axes of the conventional cell.", "The remaining notes are on the crystal's structure and ground state.", "The gap in r²SCAN+rVV10 is typically 20 to 30% too narrow, by our tests."], "caution": "The crystal's structure or ground state is in some doubt; see the notes after the results.", "structure": {"cell": {"a": 6.585, "c": 26.016}, "sites": [["Ba", "3a", 0, 0, 0], ["Ba", "6c", 0, 0, 0.2129], ["P", "6c", 0, 0, 0.4093], ["S", "6c", 0, 0, 0.3316], ["S", "18h", 0.1644, 0.8356, 0.1019]], "relaxed_in": "r²SCAN+rVV10", "starting_structure": "a calculated one from the Open Quantum Materials Database"}, "values": {"electron_mass_mₑ": 0.44, "electron_masses_by_direction_mₑ": {"in the ab plane": 0.38, "along c": 0.64}, "electron_density_of_states_mass_mₑ": 0.43, "effective_density_of_conduction_states_at_300_K_per_cm3": 7.2e+18, "conduction_bottom_at": "Γ", "distance_to_the_next_conduction_band_eV": 0.2, "hole_mass_mₑ": 1.7, "hole_masses_by_direction_mₑ": {"in the ab plane": 1.9, "along c": 1.4}, "hole_density_of_states_mass_mₑ": 4.0, "effective_density_of_valence_states_at_300_K_per_cm3": 2e+20, "valence_top_at": "zone-boundary point k = (0, 0, 1.5)", "distance_to_the_next_valence_band_eV": 0.0}, "ground_state": {"method": "r²SCAN+rVV10", "program": "dft", "energy_above_hull_meV_per_atom": 41, "magnetic_order": "none"}, "notes_on_the_results": {"notes": ["Two bands meet at the valence top, to within 5 meV.", "The remaining notes are on the crystal's structure and ground state.", "The crystal lies 41 meV per atom above another structure of this formula, one from the Materials Project in space group P2_1/c."]}, "run_times": {"this_property": ["r²SCAN+rVV10 single point with band energies, 3 runs (13 atoms, 36 k-points): from 5 s (bands at 1 k-point) to 10 s (bands at 28 k-points) on 4 vCPUs (AMD EPYC), summing to 24 s.", "r²SCAN+rVV10 single point with band energies, 4 runs (13 atoms, 36 k-points): from 9 s (bands at 184 k-points) to 17 s (bands at 320 k-points) on 16 vCPUs (AMD EPYC), summing to 54 s.", "BoltzTraP2, band interpolation and Boltzmann transport (13 atoms, 8 bands, 374 irreducible k-points): 12 s on 4 vCPUs (AMD EPYC).", "Together these used 17 vCPU-minutes."]}}